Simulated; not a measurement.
{"formula": "Fe2Ni9Pd", "space_group": "P4/mmm", "property": "Bader charges", "method": {"name": "r²SCAN, with Bader's analysis of the density", "program": "our DFT code", "known_error": "In our tests on over 100 crystals, our DFT code's and VASP's mean charges of an element differed by 0.01 e in the median, and by about 0.3 e at most, in perchlorates, where our DFT code's match a calculation with all the electrons."}, "notes": ["Sites are numbered by element in the order of the structure's list, and are given only where an element's atoms differ by 0.05 e or more.", "A Bader charge is not an oxidation state: in a salt it's usually smaller, and in an alloy it also counts how the atoms share the space.", "Our own script averages the atoms' charges, and gives any maximum of the density on a bond between two like atoms of a non-metal or metalloid to those atoms.", "Electrons between the atoms, as in an electride, count as an atom's unless the density has a maximum there.", "The remaining notes are on the crystal's structure and ground state.", "r²SCAN puts the magnetic metals Cr, Fe and Co too low in energy beside many of their compounds, so one that has been made can seem unstable, most of all where that element is among its competing phases.", "r²SCAN can give a metal moments that are too large, or that the real one lacks, and can choose the wrong order."], "values": {"mean_charges_e": {"Fe": 0.52, "Ni": -0.07, "Pd": -0.39}, "charges_of_unlike_sites_e": {"Ni1": 0.12, "Ni2": -0.17, "Ni3": -0.14, "Ni4": -0.03}, "mean_basin_volumes_Å3": {"Fe": 10.1, "Ni": 11.0, "Pd": 14.5}}, "structure": {"cell": {"a": 3.551, "c": 10.592}, "sites": [["Fe", "2g", 0, 0, 0.335], ["Ni", "1c", 0.5, 0.5, 0], ["Ni", "2e", 0, 0.5, 0.5], ["Ni", "2h", 0.5, 0.5, 0.3369], ["Ni", "4i", 0, 0.5, 0.1752], ["Pd", "1a", 0, 0, 0]], "relaxed_in": "r²SCAN", "starting_structure": "a calculated one from the Alexandria database"}, "ground_state": {"method": "r²SCAN", "program": "our DFT code", "energy_above_hull_meV_per_atom": 24, "magnetic_order": "ferromagnetic"}, "run_times": {"this_property": ["Our DFT code, r²SCAN single point with Bader charges (12 atoms, 726 k-points, spin-polarised): 43 s on 16 vCPUs (AMD EPYC)."]}}